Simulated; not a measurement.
{"formula": "ZnGaON", "space_group": "Pca2_1", "property": "point defect", "of": {"defect": "O vacancy"}, "method": {"name": "r²SCAN supercell at one k-point, searched from several starting structures in PBEsol, corrected for its size, and set against HSE06's band edges", "program": "VASP 6.6.1, with our DFT code for the band edges and the permittivity, and pydefect 0.10.1 for the correction", "known_error": "Seven anion vacancies' levels were 0.6 eV from measured ones on average; formation energies were 0.5 eV off for Schottky and Frenkel pairs, nearly all in halides, and a like calculation of neutral oxygen vacancies was 0.8 eV off."}, "notes": ["Charges from +2 to 0 were calculated, in a supercell of 64 atoms whose images lie 10.0 Å apart. There, at one mean-value k-point, away from Γ, VASP relaxed seven defect structures with PBEsol, and then, with r²SCAN, the best at each charge that the defect held. A relaxation stops, often at its first step in the second functional, once it is predicted to gain under 4 meV more in the first or 8 meV in the second, and that gain is counted. One that runs out of steps may have up to 50 meV left. The size correction (after Kumagai and Oba) uses a static permittivity of 9.0 to 10.6 by axis.", "The remaining notes are on the crystal's structure and ground state.", "The gap of an oxide of Zn, Cd, In or tetravalent Sn in r²SCAN is often half the real one."], "caution": "Some of these results are doubtful; see the notes after them.", "structure": {"cell": {"a": 5.561, "b": 6.41, "c": 5.206}, "sites": [["Zn", "4a", 0.0792, 0.1336, 0], ["Ga", "4a", 0.0876, 0.6168, 0.0008], ["O", "4a", 0.0735, 0.1325, 0.3904], ["N", "4a", 0.0905, 0.6184, 0.3694]], "relaxed_in": "r²SCAN", "starting_structure": "a calculated one from the Open Quantum Materials Database"}, "values": {"host_band_gap_eV": 2.68, "stable_charges": [2, 0], "further_charges_may_be_stable": true, "transition_levels": [{"charges": "+2/0", "above_valence_band_eV": 1.21, "below_conduction_band_eV": 1.47}], "formation_energy_with_fermi_level_at_valence_band_top_eV": {"+2": -1.21, "+1": 0.14, "0": 1.21}, "formation_energy_with_fermi_level_in_mid_gap_eV": 1.21, "growth_for_these_energies": {"chemical_potentials_from_elements_at_0_K_eV": {"O": -3.27}, "in_equilibrium_with": ["elemental Zn", "solid GaN from the Materials Project", "solid ZnO from the Materials Project", "solid ZnGa₂O₄ from the Materials Project"]}, "capture_of_a_carrier": {"charge_before": 1, "captures": "hole", "zero_phonon_line_eV": 1.35, "relaxation_energy_eV": 0.96, "mean_phonon_energy_meV": 30, "huang_rhys_factor": 32.1, "classical_barrier_to_nonradiative_capture_eV": 0.04, "emission_peak_if_radiative_eV": null, "emission_width_at_300_K_eV": null}}, "ground_state": {"method": "r²SCAN", "program": "our DFT code", "energy_above_hull_meV_per_atom": 10, "magnetic_order": "none"}, "notes_on_the_results": {"notes": ["Aligned by the mean electrostatic potential, HSE06's valence-band top lies 0.64 eV below r²SCAN's, and its conduction-band bottom 0.32 eV above r²SCAN's, whose gap is 1.72 eV with the supercell's settings. Unless it is said below, a deep level stays put while those edges move, so its depth changes by that edge's shift.", "The level (+2/0) takes more than one electron at once (negative U), and there the charge +1 lies 0.14 eV higher.", "At a charge of +2, its nearest Ga (at first 1.93 Å away) moves about 0.35 Å outwards, and its 3 nearest Zn (at first 1.99 to 2.03 Å away) move about 0.35 Å outwards. At a charge of 0, its nearest Ga (at first 1.93 Å away) moves about 0.1 Å inwards, and its 3 nearest Zn (at first 1.99 to 2.03 Å away) move about 0.2 Å inwards.", "By these energies the crystal can't form from N₂ and O₂ at 1000 K and 1 bar (−1.03 eV for N and −1.10 eV for O), so the growth that needs the least of those gases is taken, whether or not it is the best.", "At a charge of +1 the defect can capture a hole from the valence-band top, which frees 1.35 eV. The atoms then move, by 4.8 amu^½ Å in mass-weighted distance, and give 0.96 eV to phonons, so the emission peaks at 0.38 eV. Of that relaxation, 0.22 eV is the correction for the cell's size, mostly for the ions' polarisation beyond it. The motion and its forces are only those within the cell. By the forces that set off that motion, the phonons' mean energy is 30 meV, and so the Huang–Rhys factor is 32. That makes the band 0.40 eV wide at half its height in the cold, and 0.55 eV at 300 K. The two states' parabolas cross 0.04 eV up, which is the classical barrier to capture without light. Any error in HSE06's gap passes into these energies. This capture is at the level (+2/+1), 1.35 eV above the valence-band top and 1.33 eV below the conduction-band bottom. That isn't among the levels above, since the state at a charge of +1 misses being stable by 0.14 eV where it comes nearest. In that state, with one unpaired electron and 59% of the atoms' spin on three Zn, one Ga and four N, its nearest Ga (at first 1.93 Å away) moves about 0.1 Å outwards, and its 3 nearest Zn (at first 1.99 to 2.03 Å away) move about 0.1 Å outwards. Stiff modes rule the phonons' mean energy, so the Huang–Rhys factor is a lower bound. By these energies so much of what the capture frees goes to phonons that it would hardly give light, so its peak and width are only for information. In our tests in GaN, this method's emission peaks were 0.15 to 0.9 eV too low.", "No run was made at a negative charge, since the search stops where PBEsol shows no level of the defect's own for more electrons, so such a state isn't ruled out.", "With the Fermi level less than 0.61 eV above the valence-band top its energy is below zero, so it would form until it had pushed the Fermi level back.", "HSE06 often makes so wide a gap too narrow, by a few tenths of an eV or, in the widest, by over 2 eV, so levels may lie further from one edge or both than is given, and one just inside the true gap may be missed. The edges' error also passes into the formation energies of charged states, and of those with a shallow or localised carrier.", "The remaining notes are on the crystal's structure and ground state.", "The crystal lies 10 meV per atom above another structure of this formula, one from our own calculations in space group P3m1."]}, "run_times": {"this_property": ["Our DFT code, r²SCAN single point (16 atoms, 48 k-points): 11 s on 4 vCPUs (AMD EPYC).", "Our DFT code, HSE06 single point (16 atoms, 54 k-points): 50 s on 16 vCPUs (AMD EPYC).", "Our DFT code, r²SCAN single point with band energies (16 atoms, 108 k-points, bands at 4 k-points): 19 s on 4 vCPUs (AMD EPYC).", "Our DFT code, r²SCAN DFPT Γ-point phonons, permittivity and Born charges with their ground state (16 atoms, 96 k-points, further k-points of its own for the field's response): 70 s on 16 vCPUs (AMD EPYC).", "pydefect, finite-size charge corrections, 8 runs: 2 to 3 s each on 4 vCPUs (AMD EPYC), summing to 20 s.", "Its runs, timed or not, include those on the perfect crystal, and any on an element, but not those behind its hull of competing phases."]}}